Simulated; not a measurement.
{"formula": "PbMgZnF6", "space_group": "P-31c", "property": "refractive index and optical absorption", "method": {"name": "r²SCAN with spin–orbit coupling, by independent particles, with the shift that would give HSE06's gap without the coupling, and without excitons, local fields or phonons", "program": "dft", "known_error": "In our tests it missed 15 measured gaps of compounds of Tl, Pb or Bi by 0.4 eV on average, mostly too low, and eight refractive indices were 4% too high."}, "notes": ["Each transition is smeared by 0.1 eV, which limits how well an onset is placed.", "In our tests on five halides of Tl or Pb, HSE06's gap with the coupling was 0.4 to 1.0 eV narrower than the measured one.", "The remaining notes are on the crystal's structure and ground state.", "Without spin–orbit coupling, the gap in r²SCAN of a halide of Tl or Pb is typically about 10% too narrow.", "With spin–orbit coupling a gap in r²SCAN is usually too narrow, so it needn't be nearer the real one than the gap without."], "structure": {"cell": {"a": 5.305, "c": 10.461}, "sites": [["Pb", "2b", 0, 0, 0], ["Mg", "2c", "1/3", "2/3", 0.25], ["Zn", "2d", "2/3", "1/3", 0.25], ["F", "12i", 0.0061, 0.3728, 0.1449]], "relaxed_in": "r²SCAN", "starting_structure": "a calculated one from the Alexandria database"}, "values": {"refractive_index_at_long_wavelengths": 1.59, "electronic_permittivity": 2.52, "refractive_index_at_589_nm": 1.61, "refractive_index_at_589_nm_by_polarisation": {"across c": 1.6, "along c": 1.61}, "birefringence_at_long_wavelengths": 0.008, "birefringence_at_589_nm": 0.008, "abbe_number": 42, "onset_of_direct_absorption_at_1_per_μm_eV": 5.85, "onset_above_band_gap_eV": 0.12, "onset_of_direct_absorption_at_10_per_μm_eV": 5.98, "direct_absorption_at_589_nm_per_μm": 0, "efficiency_of_an_ideal_solar_cell_0.5_μm_thick_by_direct_absorption_percent": 0.0}, "ground_state": {"method": "r²SCAN", "program": "dft", "energy_above_hull_meV_per_atom": 19, "magnetic_order": "none"}, "notes_on_the_results": {"notes": ["Every transition is moved up by 0.97 eV, which without the coupling would make the least direct gap 6.45 eV, as in HSE06. The coupling narrows r²SCAN's least direct gap by 0.60 eV, to 4.88 eV, which the shift makes 5.85 eV. It narrows r²SCAN's band gap by 0.43 eV, and the same change turns the 6.16 eV in HSE06 into 5.73 eV.", "Up to 13 eV, the mean ε₂, smoothed by 0.1 eV, has peaks of 2.4 at 6.4 eV, 3.2 at 8.4 eV, 1.8 at 9.7 eV and 1.2 at 12.4 eV.", "Without the coupling, by the same functional and shift, absorption would reach 1 per μm at 6.45 eV, which is 0.29 eV above its band gap of 6.16 eV; the index at 589 nm would be 1.59; the Abbe number would be 47.8; a film's efficiency would be 0.0%."]}, "run_times": {"this_property": ["r²SCAN single point (18 atoms, 48 k-points): 5 s on 4 vCPUs (AMD EPYC).", "HSE06 single point with band energies (18 atoms, 32 k-points, bands at 2 k-points): 23 s on 16 vCPUs (AMD EPYC).", "r²SCAN+SOC single point with band energies (18 atoms, 48 k-points, with a search for the band edges over many further k-points): 15 s on 16 vCPUs (AMD EPYC).", "r²SCAN+SOC single point with independent-particle optics (18 atoms, 75 k-points, 4,800-point k-mesh for the optics, 266 bands): 12 min on 16 vCPUs (AMD EPYC).", "r²SCAN single point with independent-particle optics (18 atoms, 75 k-points, 4,800-point k-mesh for the optics, 133 bands): 44 s on 16 vCPUs (AMD EPYC).", "r²SCAN single point with independent-particle optics (18 atoms, 75 k-points, 133 bands, k·p interpolation between the k-points): 31 s on 4 vCPUs (AMD EPYC).", "Together these used 3.7 vCPU-hours."]}}